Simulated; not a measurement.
{"material": "Pb(111) on B-ended ZrB₂(0001) (aluminium diboride structure)", "family": "metal films on borides", "design": {"metal": "Pb(111)", "substrate": "ZrB2(0001):B"}, "interface": "Pb(111) on B-ended ZrB₂(0001) (aluminium diboride structure)", "metal_structure": "fcc", "model": "A clean film on a clean face, at 0 K. It is strained to a common cell with at least six of its atoms to a layer, and never to a smaller one or a multiple of that, even where the two lattices match, so it usually meets the face at many different sites. The work of adhesion is the work to part them, or twice the metal's surface energy if that is less. The contact angle follows from it by the Young–Dupré equation.", "method": "r²SCAN+rVV10 with PAW at 450 eV, in the DFT code. The learned potential PET-MAD searched for the face's reconstruction and the film's placing, and DFT relaxed the lowest that it found, with the ceramic's lower half held and the film's outer layers rigid. There is no dipole correction. Each material's crystal and surface energy, and an insulator's band edges, were calculated once beforehand, and aren't among this design's timed runs.", "check_against_measurements": {"summary": "The work of adhesion was compared with published wetting, mostly read at second hand (Samsonov 1973, Passerone 2006 and 2007, and others). Nearly all is of liquid drops, whose works were divided by 0.78, the median ratio of the liquids' measured tensions to the calculated surface energies. On 18 pairs, changes were 1.21 J/m² off, against 1.36 for predicting none. All 18 were calculated to wet fully, though 13 were measured at over 90°, perhaps on oxidised faces. Each value is then twice the metal's surface energy, whatever the substrate. With one disputed pair, Cu on TiB₂, the method is no better than predicting no change. The height is unchecked. Those pairs are all on TiB₂, ZrB₂ and HfB₂, so the other borides are unchecked, as are films of Sb, Bi and compounds.", "properties": {"work of adhesion": {"bar": "missed, with an error in a change of 1.21 J/m² where at most 0.45 was allowed, and 55% of signs right where 80% were needed", "least_change_taken_as_resolved": "1.3 J/m²"}}}, "work_of_adhesion_J_per_m2": 0.93, "work_to_part_J_per_m2": 2.28, "work_to_part_before_sides_relax_J_per_m2": 2.55, "work_to_part_by_PET_MAD_J_per_m2": 1.42, "contact_angle_degrees": 0, "metal_surface_energy_J_per_m2": 0.47, "ceramic_surface_energy_mean_of_both_faces_J_per_m2": 4.35, "first_layer_above_highest_ceramic_atom_angstrom": 2.35, "first_layer_to_nearest_ceramic_atom": {"Pb–B": {"least_angstrom": 2.5, "mean_angstrom": 2.54}, "Pb–Zr": {"least_angstrom": 3.72, "mean_angstrom": 4.24}}, "area_angstrom2": 78.0, "film_principal_strains": [0.0241, 0.0241], "angle_as_laid_between_film_shortest_in_plane_bond_and_face_shortest_repeat_degrees": 19.1, "k_mesh": [3, 3, 1], "structure_relaxed_by_PET_MAD": {"cell_angstrom": [[9.492, 0.0, 0.0], [4.746, 8.22, 0.0], [0.0, 0.0, 30.951]], "elements": ["B", "B", "B", "B", "B", "B", "B", "B", "B", "B", "B", "B", "B", "B", "B", "B", "B", "B", "Zr", "Zr", "Zr", "Zr", "Zr", "Zr", "Zr", "Zr", "Zr", "B", "B", "B", "B", "B", "B", "B", "B", "B", "B", "B", "B", "B", "B", "B", "B", "B", "B", "Zr", "Zr", "Zr", "Zr", "Zr", "Zr", "Zr", "Zr", "Zr", "B", "B", "B", "B", "B", "B", "B", "B", "B", "B", "B", "B", "B", "B", "B", "B", "B", "B", "Zr", "Zr", "Zr", "Zr", "Zr", "Zr", "Zr", "Zr", "Zr", "Pb", "Pb", "Pb", "Pb", "Pb", "Pb", "Pb", "Pb", "Pb", "Pb", "Pb", "Pb", "Pb", "Pb", "Pb", "Pb", "Pb", "Pb", "Pb", "Pb", "Pb", "Pb", "Pb", "Pb", "Pb", "Pb", "Pb", "Pb"], "positions_angstrom": [[4.747, 6.392, 14.24], [1.584, 0.922, 14.248], [3.166, 3.656, 14.244], [7.909, 6.391, 14.252], [4.756, 0.913, 14.245], [6.329, 3.653, 14.275], [11.08, 6.394, 14.243], [7.916, 0.911, 14.269], [9.494, 3.658, 14.266], [6.324, 7.31, 14.252], [3.171, 1.833, 14.244], [4.752, 4.57, 14.265], [9.496, 7.302, 14.248], [6.331, 1.828, 14.247], [7.912, 4.566, 14.243], [12.655, 7.308, 14.272], [9.492, 1.829, 14.244], [11.076, 4.564, 14.273], [4.75, 8.229, 12.52], [1.59, 2.744, 12.519], [3.167, 5.481, 12.532], [7.912, 8.222, 12.486], [4.753, 2.738, 12.52], [6.326, 5.486, 12.522], [11.076, 8.216, 12.523], [7.912, 2.741, 12.534], [9.488, 5.479, 12.524], [4.746, 6.394, 10.734], [1.582, 0.917, 10.73], [3.166, 3.656, 10.733], [7.911, 6.392, 10.73], [4.751, 0.915, 10.73], [6.33, 3.654, 10.735], [11.076, 6.393, 10.734], [7.912, 0.915, 10.735], [9.493, 3.655, 10.735], [6.327, 7.306, 10.73], [3.167, 1.829, 10.73], [4.748, 4.567, 10.735], [9.495, 7.304, 10.73], [6.331, 1.827, 10.734], [7.911, 4.565, 10.734], [12.657, 7.306, 10.735], [9.492, 1.828, 10.734], [11.076, 4.567, 10.735], [0.0, 0.0, 8.962], [1.582, 2.74, 8.962], [3.164, 5.48, 8.962], [3.164, 0.0, 8.962], [4.746, 2.74, 8.962], [6.328, 5.48, 8.962], [6.328, 0.0, 8.962], [7.91, 2.74, 8.962], [9.492, 5.48, 8.962], [4.746, 6.394, 7.189], [1.582, 0.914, 7.189], [3.164, 3.654, 7.189], [7.91, 6.394, 7.189], [4.746, 0.914, 7.189], [6.328, 3.654, 7.189], [11.074, 6.394, 7.189], [7.91, 0.914, 7.189], [9.492, 3.654, 7.189], [6.327, 7.307, 7.189], [3.163, 1.826, 7.189], [4.745, 4.566, 7.189], [9.491, 7.307, 7.189], [6.327, 1.826, 7.189], [7.909, 4.566, 7.189], [12.655, 7.307, 7.189], [9.491, 1.826, 7.189], [11.073, 4.566, 7.189], [9.492, 0.0, 5.5], [11.074, 2.74, 5.5], [12.655, 5.48, 5.5], [3.164, 0.0, 5.5], [4.746, 2.74, 5.5], [6.328, 5.48, 5.5], [6.328, 0.0, 5.5], [7.91, 2.74, 5.5], [9.492, 5.48, 5.5], [18.152, 11.883, 16.647], [14.676, 10.68, 16.643], [20.932, 9.511, 16.668], [17.441, 8.245, 16.266], [18.746, 15.289, 16.638], [25.005, 14.117, 16.665], [21.553, 12.866, 16.669], [20.181, 11.403, 19.815], [16.798, 10.237, 19.789], [13.428, 9.077, 19.808], [19.509, 7.903, 19.775], [20.871, 14.941, 19.786], [17.481, 13.767, 19.774], [23.569, 12.611, 19.807], [22.218, 11.037, 22.591], [18.828, 9.863, 22.591], [15.438, 8.689, 22.591], [12.049, 7.514, 22.591], [22.896, 14.56, 22.591], [19.506, 13.386, 22.591], [16.116, 12.212, 22.591], [18.15, 11.82, 25.451], [14.761, 10.646, 25.451], [20.862, 9.472, 25.451], [17.472, 8.297, 25.451], [18.828, 15.343, 25.451], [24.93, 14.169, 25.451], [21.54, 12.994, 25.451]]}, "structure_relaxed_by_DFT": {"cell_angstrom": [[9.492, 0.0, 0.0], [4.746, 8.22, 0.0], [0.0, 0.0, 30.951]], "elements": ["B", "B", "B", "B", "B", "B", "B", "B", "B", "B", "B", "B", "B", "B", "B", "B", "B", "B", "Zr", "Zr", "Zr", "Zr", "Zr", "Zr", "Zr", "Zr", "Zr", "B", "B", "B", "B", "B", "B", "B", "B", "B", "B", "B", "B", "B", "B", "B", "B", "B", "B", "Zr", "Zr", "Zr", "Zr", "Zr", "Zr", "Zr", "Zr", "Zr", "B", "B", "B", "B", "B", "B", "B", "B", "B", "B", "B", "B", "B", "B", "B", "B", "B", "B", "Zr", "Zr", "Zr", "Zr", "Zr", "Zr", "Zr", "Zr", "Zr", "Pb", "Pb", "Pb", "Pb", "Pb", "Pb", "Pb", "Pb", "Pb", "Pb", "Pb", "Pb", "Pb", "Pb", "Pb", "Pb", "Pb", "Pb", "Pb", "Pb", "Pb", "Pb", "Pb", "Pb", "Pb", "Pb", "Pb", "Pb"], "positions_angstrom": [[4.741, 6.39, 14.224], [1.579, 0.919, 14.234], [3.161, 3.658, 14.228], [7.905, 6.39, 14.237], [4.751, 0.913, 14.232], [6.326, 3.654, 14.245], [11.077, 6.391, 14.225], [7.91, 0.912, 14.244], [9.491, 3.654, 14.242], [6.323, 7.307, 14.238], [3.165, 1.831, 14.233], [4.746, 4.566, 14.238], [9.494, 7.303, 14.235], [6.332, 1.827, 14.233], [7.906, 4.562, 14.232], [12.655, 7.307, 14.242], [9.487, 1.83, 14.23], [11.072, 4.566, 14.243], [4.747, 8.22, 12.526], [1.58, 2.74, 12.525], [3.163, 5.48, 12.524], [7.909, 8.22, 12.494], [4.745, 2.738, 12.526], [6.328, 5.479, 12.528], [11.074, 8.221, 12.527], [7.909, 2.74, 12.526], [9.49, 5.481, 12.528], [4.745, 6.393, 10.739], [1.58, 0.914, 10.738], [3.164, 3.654, 10.739], [7.909, 6.392, 10.739], [4.747, 0.914, 10.738], [6.327, 3.653, 10.74], [11.074, 6.393, 10.739], [7.91, 0.913, 10.74], [9.491, 3.654, 10.74], [6.326, 7.306, 10.738], [3.164, 1.828, 10.738], [4.746, 4.567, 10.74], [9.493, 7.306, 10.738], [6.328, 1.827, 10.74], [7.909, 4.566, 10.739], [12.655, 7.307, 10.74], [9.491, 1.827, 10.739], [11.073, 4.566, 10.74], [0.0, 0.0, 8.962], [1.582, 2.74, 8.962], [3.164, 5.48, 8.962], [3.164, 0.0, 8.962], [4.746, 2.74, 8.962], [6.328, 5.48, 8.962], [6.328, 0.0, 8.962], [7.91, 2.74, 8.962], [9.492, 5.48, 8.962], [4.746, 6.394, 7.189], [1.582, 0.914, 7.189], [3.164, 3.654, 7.189], [7.91, 6.394, 7.189], [4.746, 0.914, 7.189], [6.328, 3.654, 7.189], [11.074, 6.394, 7.189], [7.91, 0.914, 7.189], [9.492, 3.654, 7.189], [6.327, 7.307, 7.189], [3.163, 1.826, 7.189], [4.745, 4.566, 7.189], [9.491, 7.307, 7.189], [6.327, 1.826, 7.189], [7.909, 4.566, 7.189], [12.655, 7.307, 7.189], [9.491, 1.826, 7.189], [11.073, 4.566, 7.189], [9.492, 0.0, 5.5], [11.074, 2.74, 5.5], [12.655, 5.48, 5.5], [3.164, 0.0, 5.5], [4.746, 2.74, 5.5], [6.328, 5.48, 5.5], [6.328, 0.0, 5.5], [7.91, 2.74, 5.5], [9.492, 5.48, 5.5], [18.136, 11.908, 16.638], [14.613, 10.661, 16.649], [20.931, 9.543, 16.68], [17.429, 8.239, 16.212], [18.693, 15.244, 16.632], [25.009, 14.098, 16.651], [21.567, 12.809, 16.681], [20.166, 11.385, 19.731], [16.791, 10.236, 19.688], [13.428, 9.09, 19.717], [19.519, 7.903, 19.679], [20.854, 14.918, 19.686], [17.47, 13.758, 19.668], [23.543, 12.611, 19.711], [22.216, 11.029, 22.391], [18.826, 9.855, 22.391], [15.436, 8.68, 22.391], [12.046, 7.506, 22.391], [22.894, 14.552, 22.391], [19.504, 13.378, 22.391], [16.114, 12.203, 22.391], [18.148, 11.812, 25.251], [14.758, 10.638, 25.251], [20.86, 9.463, 25.251], [17.47, 8.289, 25.251], [18.826, 15.335, 25.251], [24.928, 14.16, 25.251], [21.538, 12.986, 25.251]]}, "work_of_adhesion_is_capped": "The calculated work to part is larger than the metal's own work of cohesion, so the work of adhesion is the latter. The work to part is the interface's, and a margin of under about 0.1 J/m² doesn't settle which would break first.", "run_times": ["search of a film's placings with PET-MAD (109 atoms): 40 s on 16 vCPUs (Intel Xeon).", "r²SCAN+rVV10 relaxation of a slab, 5 runs (28 to 109 atoms): 29 to 202 s each on 16 vCPUs (AMD EPYC)."]}